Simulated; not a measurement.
{"formula": "Mn2PdTe4", "space_group": "C2/m", "property": "band gap", "method": {"name": "HSE06, without phonons or spin–orbit coupling", "program": "dft", "known_error": "In our tests HSE06 left no gap in two magnets that are measured to have one of about 1 eV or more."}, "notes": ["The calculation keeps the crystal's symmetry, so it could miss a gap that needs orbitals or charges to order, or atoms to pair.", "The remaining notes are on the crystal's structure and ground state.", "r²SCAN can give a metal moments that are too large, or that the real one lacks, and can choose the wrong order."], "structure": {"cell": {"a": 13.887, "b": 4.09, "c": 6.923, "beta": 118.92}, "sites": [["Mn", "4i", 0.2563, 0, 0.2858], ["Pd", "2a", 0, 0, 0], ["Te", "4i", 0.1128, 0, 0.4495], ["Te", "4i", 0.3634, 0, 0.0231]], "relaxed_in": "r²SCAN", "starting_structure": "a calculated one from the Alexandria database"}, "values": {"band_gap_eV": 0.0}, "ground_state": {"method": "r²SCAN", "program": "dft", "energy_above_hull_meV_per_atom": 71, "band_gap_eV": 0.0, "band_gap_with_spin_orbit_eV": 0.0, "magnetic_order": "antiferromagnetic"}, "run_times": {"this_property": ["HSE06 single point with band energies (14 atoms, 54 k-points, bands at 12 k-points, spin-polarised): 3.4 min on 16 vCPUs (AMD EPYC).", "HSE06 single point with band energies (14 atoms, 54 k-points, bands at 12 k-points, spin-polarised): 1.7 min on 32 vCPUs (AMD EPYC).", "PBEsol+U single point, 2 runs (14 atoms, 10 k-points, spin-polarised): 10 to 12 s each on 4 vCPUs (AMD EPYC).", "PBEsol+U search for the lowest filling of the orbitals (14 atoms, 10 k-points, spin-polarised, light settings): 13 s on 4 vCPUs (AMD EPYC).", "Together these used 1.8 vCPU-hours."]}}